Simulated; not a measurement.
{"formula": "Ca2Ge", "space_group": "Pnma", "property": "an insulator's optical gap, which is its quasiparticle gap less the exciton's binding", "method": {"name": "G₀W₀ with the Wannier–Mott model, starting from the crystal as relaxed in r²SCAN", "program": "dft", "as_run": ["Optical gap by G₀W₀, with the Wannier–Mott model in place of the Bethe–Salpeter equation, in the DFT code, from r²SCAN's states on its structure from r²SCAN. Spin–orbit coupling, phonons and the ions' screening are left out."], "by_quantity": ["optical gap: G₀W₀ and the Wannier–Mott model, for the lowest exciton, which may be dark or indirect; with the binding by the Wannier–Mott model"], "in_general": "The lowest singlet exciton's binding energy is taken off G₀W₀'s gap from r²SCAN, which copper can make 1 eV too low. Spin–orbit coupling, phonons and the ions' screening are left out. The result missed 45 measured optical gaps above 3 eV by 0.4 eV on average, against HSE06's 0.8. It was 0.3 eV too high in d⁰ and f⁰ oxides under 5 eV, probably partly because our basis is incomplete, and averaged 0.3 too low above 5 eV. The DFT code calculates the quasiparticle levels and solves the equation. Our own scripts extrapolate both in k-points and basis, subtract the binding from the gap, and use the Wannier–Mott formula for an exciton that is too wide.", "caveats": ["No parameter was fitted to measurement, but r²SCAN is G₀W₀'s usual start here because it came nearest to measured gaps in tests, which may have included this crystal.", "This is the usual orthorhombic Ca₂Ge. A hexagonal structure has also been reported, whose bonds are implausible."]}, "notes": ["Optical gap by G₀W₀, with the Wannier–Mott model in place of the Bethe–Salpeter equation, in the DFT code, from r²SCAN's states on its structure from r²SCAN. Spin–orbit coupling, phonons and the ions' screening are left out."], "structure": {"cell": {"a": 7.654, "b": 4.832, "c": 9.015}, "sites": [["Ca", "4c", 0.0188, 0.25, 0.1768], ["Ca", "4c", 0.1531, 0.25, 0.5757], ["Ge", "4c", 0.2536, 0.25, 0.8966]], "relaxed_in": "r²SCAN", "starting_structure": "a calculated one from the Materials Project"}, "values": {"optical_gap_by_G₀W₀_and_the_Wannier–Mott_model_in_eV": "0.94 (with the binding by the Wannier–Mott model)", "energy_of_the_lowest_direct_exciton_by_G₀W₀_and_the_Wannier–Mott_model_in_eV": 0.94, "excess_of_the_least_direct_gap_over_the_band_gap_by_G₀W₀_before_the_exciton_in_eV": 0, "binding_energy_of_the_exciton_that_the_optical_gap_counts_in_eV": "0.01 (by the Wannier–Mott model)", "band_gap_by_G₀W₀_before_the_exciton_in_eV": 0.95, "is_found_to_have_a_dark_or_weak_lowest_exciton_with_no_bright_line_within_0.4_eV_(counted_as_no_if_its_brightness_isn't_calculated)": false}, "notes_on_the_results": {"notes": ["Band gap by G₀W₀: 0.95 eV, direct, at Γ.", "The bands' curvature at r²SCAN's least direct gap suggests an exciton with a radius of 44 Å, too wide for the equation's k-meshes, so the equation wasn't tried. The Wannier–Mott model stands in, with r²SCAN's masses and an electronic permittivity of 12.81 by perturbation theory. It gives a binding energy of 0.01 eV. The exciton's brightness isn't calculated.", "Optical gap: 0.94 eV, with a numerical error of about 0.06 eV."], "on_the_method": {"caveats": ["The bands' curvature at r²SCAN's least direct gap suggests an exciton with a radius of 44 Å, too wide for the equation's k-meshes, so the equation wasn't tried. The Wannier–Mott model stands in, with r²SCAN's masses and an electronic permittivity of 12.81 by perturbation theory. It gives a binding energy of 0.01 eV."], "uncertainty_of_the_calculation": {"optical gap": "0.06 eV"}}}, "run_times": {"this_calculation": ["G₀W₀@r²SCAN quasiparticle energies with their ground state, 2 runs (12 atoms): 28 s (24 k-points, 825 bands, 100 eV screening cutoff) and 88 s (2 k-points, 3,242 bands, 260 eV screening cutoff) on 16 vCPUs (AMD EPYC).", "G₀W₀@r²SCAN quasiparticle energies with their ground state (12 atoms, 54 k-points, 825 bands, 100 eV screening cutoff): 42 s on 60 vCPUs (AMD EPYC).", "G₀W₀@r²SCAN quasiparticle energies with their ground state, 3 runs (12 atoms, 2 k-points): from 15 s (825 bands, 100 eV screening cutoff) to 83 s (1,673 bands, 165 eV screening cutoff) on 4 vCPUs (Intel Xeon), summing to 2.4 min.", "r²SCAN single point with band energies (12 atoms, 72 k-points, bands at 18 k-points): 12 s on 4 vCPUs (Intel Xeon).", "r²SCAN single point with band energies (12 atoms, 120 k-points, bands at 53 k-points): 10 s on 16 vCPUs (Intel Xeon).", "r²SCAN DFPT permittivity and Born charges with their ground state (12 atoms, 240 k-points, 2,160-point k-mesh for the field's response in a reduced basis): 7.6 min on 16 vCPUs (AMD EPYC).", "Together these used 3.5 vCPU-hours."]}}